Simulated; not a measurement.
{"film": "amorphous Ga₂O₃", "defect": "one H in an oxygen vacancy", "series": "Single H atoms in oxygen vacancies in amorphous Ga₂O₃, from site to site", "method": "Plane-wave PAW DFT in our DFT code, at the one k-point (¼, ¼, ¼) and at the film's own fixed lattice. r²SCAN found the structures, with the middle of a smooth cutoff at 330 eV in the searches and then at 540 eV. HSE06, DD-PBE0 and HISS are single points at those structures, at 510 eV. DD-PBE0 has 1/ε∞ = 0.307 of exact exchange, by the film's calculated ε∞, and HISS is a double range-separated hybrid. An even number of electrons was relaxed without spin, and then tested for a lower magnetic state in r²SCAN, but in the hybrids only at saddles with a narrow gap. \"HSE06, relaxed\" is no single point, but has each structure converged again in HSE06. At each charge DFT relaxed starting structures about the site, and for a full shell that stayed there a learned potential proposed more. The lowest form at the site was taken, which needn't be the lowest in the cell. Where hops were searched, it then settled, step by step, into any lower minimum that it reaches with its electrons kept, either over less than 0.2 eV or, if that minimum is no hop away, by a way no higher than its lowest hop. Values are for the settled form unless they say otherwise. Only forms with the H on metal were searched, and a hydroxyl beside trapped electrons may lie lower. Further electrons count as the defect's if a metal within 4.2 Å of the H has a good share of them, so their trap may be a new bond beside it. Some starts at −1 moved metals or an O by 1 to 3 Å to make room for one, and how fast such a form arises is unknown. The learned potential followed up only the first round of those starts, and only where that gave a new or lower form. A formation energy has the Fermi level at the conduction edge, counts O from ½O₂ and H from ½H₂ at rest, and has Kumagai and Oba's correction for a charge's images. A level (q/q′) is the Fermi level at which those charges tie. Levels are counted from the same method's conduction edge in the perfect cell, with its atoms at rest, so a negative one is in the gap and a positive one in the band. That edge is at Γ, from a 2×2×2 mesh. Electrons that spread over more than a quarter of the atoms are the band's, and give no value. Atoms' shares and charges, lengths and harmonic wavenumbers are r²SCAN's. A free energy adds the ideal gas and three modes for each atom that comes or goes, and no other change in the film's vibrations or edges. To see whether the glass itself had relaxed, each full shell's form was undone, with any missing O put back in the best of up to 25 holes. A form one hop away wasn't, and may include such a gain. It's the end of one of the lowest few hops, and others may end lower. In, Ga and Zn count as bonded to O within 2.65, 2.35 and 2.5 Å, and to H within 2.45, 2.2 and 2.25. A bond to O is broken or made if it passes that by 0.15 Å on both sides. Coordinates are in Å from the O, the vacant site, the H or the middle of two H.", "film's_making": "The film is modelled by 8 cubic, periodic and stoichiometric cells of 180 atoms, with no surface and no hydrogen of their own. A learned potential cooled each from a melt, at 10 K/ps from 1,900 to 700 K, at no pressure. r²SCAN relaxed the cells to zero pressure, though a cube keeps a shear stress of about 1 GPa, and aged them: it put a vacancy (neutral, and +2) or a proton at each O, or a hydride beside each metal atom, relaxed, undid that and relaxed again, and kept any form that was over 0.04 eV lower with no O–O or metal–metal bond. A wider search can still find lower ones. A sputtered or ALD film isn't made so, and its structure may differ.", "known_errors": "At 34 sites r²SCAN's search was repeated with twice the effort and another seed. Of their 60 forms, 49 kept their energy within 0.05 eV. Seven came out lower, by up to 0.4 eV (about 30% of r²SCAN's gap), and four higher, by up to 0.75. Forms in five compositions were relaxed again in cells eight times as large, in r²SCAN at the lower cutoff and with no new search. Some bare vacancies then gave their electrons to the band, and fell by 0.4 to 1.5 eV (30% of r²SCAN's gap or more), so the small cell can hold forms that a film wouldn't. They were all three neutral ones whose filled level lay within 0.3 eV of the conduction edge, three of 13 from there to 0.7, and seven of nine at +1 within 0.6, but none of 13 deeper forms. With electrons kept at the defect, 39 levels moved by 0.05 eV (root mean square; 4% of that gap), and 81 formation energies by 0.06, but 20 others, in which more than five atoms move over 0.5 Å, by 0.18 (15%). At the same structures, 16 r²SCAN levels differed in VASP by 0.04 eV, and 40 formation energies by 0.07 (root mean squares; 3 and 5% of the gap). From each method's conduction edge, 29 levels lay on average 0.57 eV higher in r²SCAN than in the RPA with G₀W₀'s edge, and 0.40 higher in HSE06 (19 and 14% of G₀W₀'s gap). DD-PBE0's and HISS's differed from the RPA's by 2 and 5% of it (root mean squares), though their gaps are 17% wider. Those tests were made before starts that rearrange the film were added at −1. With about twice the starts, that form's energy then stayed within 0.05 eV at 11 of 16 sites, fell at two, by up to 0.7 eV (about half of r²SCAN's gap), and rose at three, by up to 0.5. In cells eight times as large, 20 forms with two electrons trapped beside one H were relaxed again too. Five of the nine whose filled level lay over r²SCAN's conduction edge or within 0.3 eV of it gave them to the band, but none of 11 deeper ones. With their electrons kept, their levels moved by 0.05 eV (root mean square; 3% of r²SCAN's gap). ", "lab_check": "We found no measured thermodynamic level or formation energy of this defect in an amorphous film, so those and their trends with composition are unchecked. In crystalline ZnO, r²SCAN makes H on an O site a shallow donor, as is observed. Five of hydrogen's harmonic wavenumbers in crystalline ZnO and In₂O₃ were 5.3% from measured ones in r²SCAN (root mean square, with the stretches' anharmonicity taken out), which just misses our bar of 5%. This defect's two were 8% low and 5% high. HSE06's gap of amorphous InGaZnO₄ is 21% under measured ones, and DD-PBE0's and HISS's are 8 to 9% over.", "cell": {"atoms": "Ga72 O108", "side_Å": 12.82, "film's_density_g/cm³": 5.26}, "site": "cell 4, site 104 (Ga3), an O that was chosen at random, apart from its cell's others", "that_O_in_the_perfect_film": {"its_metals_(and_how_many_O_each_has)": "Ga at 1.84 Å (4 O), Ga at 1.84 Å (5 O), Ga at 1.91 Å (5 O)", "Bader_charge_e": -1.31, "electron's_potential_energy_over_the_mean_at_O_eV": -0.7, "atoms_within_3.5_Å_xyz": "O 0.00 0.00 0.00; Ga 1.08 -0.87 -1.21; Ga 0.32 1.81 0.19; Ga -1.23 -1.01 1.05; O -2.74 -0.39 0.06; O 2.23 -0.66 1.54; O 0.72 1.39 2.38; O -0.05 2.38 -1.66; O -0.86 -2.77 0.48; O -1.41 -1.43 -2.24; O 1.05 0.02 -2.85; O -0.27 -1.43 2.69; O 2.16 2.22 0.18; O 0.85 -2.65 -1.43; O 2.93 -0.60 -1.06; O -0.78 3.02 1.00; Ga 1.13 -0.25 3.16; Ga -2.83 -0.18 -1.88; Ga 3.10 0.92 1.19"}, "cell's_gap_eV": {"r²SCAN": 2.46, "HSE06": 3.62, "DD-PBE0": 4.93, "HISS": 4.68, "HSE06, relaxed": 3.64}, "calculated_static_permittivity_in_the_correction": 11.1, "charges": [{"charge": "+1", "starting_structures": "28", "hydrogen_is": "H on metal", "hydrogen": [{"nearest_O_Å": 2.33, "its_metals": "Ga at 1.61 Å (3 O), Ga at 1.77 Å (5 O)", "Bader_charge_e": -0.47}], "from_the_chosen_site_Å": 0.33, "film's_change": {"furthest_move": "O by 1.61 Å", "move_over_0.5_Å": "3 O and 3 Ga", "bonds_broken": "5 Ga–O", "bonds_made": "2 Ga–O"}, "atoms_within_3.5_Å_xyz": "H 0.00 0.00 0.00; Ga 0.86 -0.69 -1.18; Ga -0.13 1.69 0.51; O -2.02 0.63 0.97; Ga -1.61 -1.08 1.40; O 1.84 -0.66 1.64; O -0.38 2.28 -1.41; O 2.60 -0.25 -0.77; O 0.28 1.34 2.50; O 1.80 2.19 0.40; O 0.62 0.13 -2.81; O 0.57 -2.49 -1.37; O -1.09 -2.65 0.60; O -1.73 -1.28 -2.07; Ga 2.92 0.77 1.05; O -0.63 -1.49 2.92; Ga 0.86 -0.26 3.28; Ga -1.42 -2.91 -1.24", "H's_wavenumbers_cm⁻¹": [1815, 981, 706], "formation_energy_eV": {"r²SCAN": 4.52, "HSE06": 4.7, "DD-PBE0": 5.35, "HISS": 5.46, "HSE06, relaxed": 4.71}, "of_which_the_images'_correction_in_r²SCAN_eV": 0.11, "to_add_for_a_free_energy_eV": {"note": "Those two gases can't be in equilibrium together. In H₂, water sets a far lower potential for O, which wasn't calculated."}}, {"charge": "0", "starting_structures": "11, of which 4 gave electrons to the conduction band", "hydrogen_is": "H on metal", "hydrogen": [{"nearest_O_Å": 2.551, "its_metals": "Ga at 1.61 Å (4 O), Ga at 1.76 Å (3 O)", "Bader_charge_e": -0.42}], "trapped_electrons": {"of_the_highest_filled_level": "Ga with 3 O has 28% (and gains 0.48 e), Ga with 3 O has 10% (and gains 0.29 e)", "closest_of_those_metals": "Ga–Ga at 2.89 Å, against 3.11 in the perfect film"}, "from_the_chosen_site_Å": 1.04, "film's_change": {"furthest_move": "O by 0.29 Å"}, "trapped_electrons'_Kohn–Sham_level_eV": {"r²SCAN": -1.23, "HSE06": -1.93, "DD-PBE0": -3.09, "HISS": -2.66, "HSE06, relaxed": -1.87}, "formation_energy_eV": {"r²SCAN": 5.35, "HSE06": 5.34, "DD-PBE0": 5.46, "HISS": 5.79, "HSE06, relaxed": 5.34}}, {"charge": "−1", "starting_structures": "54, of which 4 gave electrons to the conduction band, 4 trapped their charge elsewhere in the film and 3 went to another place or bonding", "hydrogen_is": "H on metal", "hydrogen": [{"nearest_O_Å": 2.399, "its_metals": "Ga at 1.52 Å (4 O)", "Bader_charge_e": -0.38}], "trapped_electrons": {"of_the_highest_filled_level": "Ga with 3 O has 19% (and gains 0.66 e), Ga with 3 O has 16% (and gains 0.58 e)", "closest_of_those_metals": "Ga–Ga at 2.49 Å, against 3.11 in the perfect film"}, "from_the_chosen_site_Å": 1.81, "film's_change": {"furthest_move": "Ga by 0.39 Å", "bonds_made": "1 Ga–O"}, "atoms_within_3.5_Å_xyz": "H 0.00 0.00 0.00; Ga -0.29 -1.50 -0.02; Ga 1.44 0.98 -1.43; O 0.52 2.30 -0.44; O 2.08 0.79 1.26; O -1.91 -1.29 -1.28; Ga 0.78 2.09 1.42; O -0.78 1.33 2.19; O 0.84 -2.13 1.55; O -1.77 -2.16 0.98; Ga 2.21 -0.91 1.95; Ga -3.07 -0.71 0.19; O 0.26 -3.15 -0.76; Ga 2.13 -1.23 -2.35; O 3.21 -1.28 0.19; O -2.05 0.99 -2.63", "H's_wavenumbers_cm⁻¹": [2093, 698, 597], "trapped_electrons'_Kohn–Sham_level_eV": {"r²SCAN": -1.61, "HSE06": -2.4, "DD-PBE0": -3.56, "HISS": -3.14, "HSE06, relaxed": -2.4}, "formation_energy_eV": {"r²SCAN": 4.27, "HSE06": 3.89, "DD-PBE0": 3.45, "HISS": 3.86, "HSE06, relaxed": 3.86}, "of_which_the_images'_correction_in_r²SCAN_eV": 0.12, "to_add_for_a_free_energy_eV": {"for its H, against 0.05 bar of H₂": {"100 °C": 0.32}, "note": "Those two gases can't be in equilibrium together. In H₂, water sets a far lower potential for O, which wasn't calculated."}}], "level_(+1/−1)_from_the_conduction_edge_eV": {"r²SCAN": -0.12, "HSE06": -0.4, "DD-PBE0": -0.95, "HISS": -0.8, "HSE06, relaxed": -0.43}, "stable_charge_at_the_conduction_edge,_before_any_hop": {"r²SCAN": "−1", "HSE06": "−1", "DD-PBE0": "−1", "HISS": "−1", "HSE06, relaxed": "−1"}, "those_methods_agree_on_it": true, "notes": ["At charge −1, a start whose charge was trapped further off, and so doesn't count as this defect's, lay 0.4 eV lower in the search."], "note_on_the_runs": "A run of rough relaxations has up to four, with the time of all and the steps of the longest.", "run_times": ["rough r²SCAN relaxations of a search, in our DFT code, 25 runs (180 atoms): 48 to 723 s each on 8 vCPUs (AMD EPYC).", "relaxations with a learned potential, and not DFT, 2 runs (180 atoms): 7 s each on one shared H100.", "rough r²SCAN relaxations of a search, in our DFT code, 18 runs (180 atoms): 205 to 1,095 s each on 4 vCPUs (AMD EPYC, Intel Xeon).", "r²SCAN relaxation and single point, in our DFT code, 3 runs (180 atoms): 192 to 537 s each on 8 vCPUs (AMD EPYC).", "single points in HSE06, DD-PBE0, HISS, with the search for lower states, in our DFT code, 4 runs (180 atoms): 36 to 111 s each on one H200.", "HSE06 relaxation and single point, in our DFT code, 4 runs (180 atoms): 18 to 46 s each on one H200.", "r²SCAN force constants by finite differences, in our DFT code, 3 runs (180 atoms): 238 to 291 s each on 8 vCPUs (AMD EPYC).", "the molecule O₂ in each method, in our DFT code (2 atoms): 46 s on one H200.", "the molecule H₂ in each method, in our DFT code (2 atoms): 47 s on one H200.", "rough r²SCAN relaxations of a search, in our DFT code (180 atoms): 8 s on one H200.", "r²SCAN relaxation and single point, in our DFT code (180 atoms): 11 s on one H200.", "single points in r²SCAN, HSE06, DD-PBE0, HISS, with the search for lower states, in our DFT code (180 atoms): 122 s on one H200.", "single points in HSE06, with the search for lower states, in our DFT code (180 atoms): 39 s on one H200."]}